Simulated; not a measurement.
{"formula": "GeS2", "space_group": "I-42d", "property": "self-trapping of a carrier as a small polaron", "of": {"carrier": "hole"}, "method": {"name": "r²SCAN supercell at one k-point, searched from several distortions in PBEsol, with the carrier's self-interaction avoided by taking its energy from an orbital of the distorted, neutral cell and its forces from a run with a twentieth of it, and corrected for the cell's size", "program": "VASP 6.6.1, with our DFT code for the permittivities, and pydefect 0.10.1 for the correction", "known_error": "In 34 cases in oxides and halides, of which only three were free holes, it agreed with measurement on whether a carrier traps itself."}, "notes": ["A starting distortion around a single atom was calculated for S, and for no other element.", "The remaining notes are on the crystal's structure and ground state.", "The measured crystal that matches it was made under high pressure, and may be only metastable at normal pressure.", "A real form can lie above another if it is made at high pressure or temperature. DFT can also misrank two forms, as r²SCAN puts rutile above anatase, and hcp Co above bcc.", "The gap in r²SCAN is typically 20 to 30% too narrow, by our tests."], "caution": "The crystal's structure or ground state is in some doubt; see the notes after the results.", "structure": {"cell": {"a": 5.676, "c": 9.018}, "sites": [["Ge", "4a", 0, 0, 0], ["S", "8d", 0.2283, 0.25, 0.125]], "relaxed_in": "r²SCAN", "starting_structure": "a measured one from the Crystallography Open Database"}, "values": {"trapping_energy_eV": 0.0}, "ground_state": {"method": "r²SCAN", "program": "our DFT code", "energy_above_hull_meV_per_atom": 7, "magnetic_order": "none"}, "notes_on_the_results": {"notes": ["The supercell has 48 atoms, and its images lie 11.4 Å apart. In that cell, at one mean-value k-point, away from Γ, VASP relaxed three starting distortions with PBEsol, and then with r²SCAN the two lowest that stayed localised. In r²SCAN, at that k-point, the undistorted cell's highest filled orbital is 95% on S, counting only what lies within spheres about the atoms. The hole's level is the energy of the highest filled orbital of the distorted, neutral cell.", "A localised hole is only metastable, and costs 0.01 eV more than a free one at the valence-band top. So the trapping energy is given as 0, though that cost is within this method's error. Its level lies 0.33 eV above that edge, and the distortion costs 0.34 eV.", "The carrier is shared by two S, which close from 3.85 to 3.61 Å and hold 38% and 26% of its orbital.", "These energies already include pydefect's correction for the cell's small size, mostly for the ions' polarisation beyond it. It lowers the hole's energy by 0.11 eV and deepens its level by 0.22 eV, but those parts depend on the supercell, and only the totals belong to the crystal. The correction uses a high-frequency permittivity of 5.2 to 5.5 by axis, and a static permittivity of 7.5 to 9.0 by axis.", "The remaining notes are on the crystal's structure and ground state.", "Its volume ends 6% larger than in the measured structure from which it began, which is beyond the usual error.", "The crystal lies 7 meV per atom above another structure of this formula, a measured one (COD 2106673) in space group P2_1/c, whose strongest bonds, judged by their lengths, form layers."]}, "run_times": {"this_property": ["Our DFT code, r²SCAN single point (6 atoms, 75 k-points): 5 s on 4 vCPUs (AMD EPYC).", "Our DFT code, r²SCAN DFPT Γ-point phonons, permittivity and Born charges with their ground state (6 atoms, 75 k-points, further k-points of its own for the field's response): 14 s on 16 vCPUs (AMD EPYC).", "pydefect, finite-size charge corrections, 5 runs: 2 to 3 s each on 4 vCPUs (AMD EPYC), summing to 11 s."]}}